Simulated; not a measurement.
{"material": "amorphous SiO₂/largely crystalline HfO₂ with an oxide layer of 75% La and 25% Hg", "family": "dipole layers between amorphous silica and largely crystalline hafnia", "design": {"dopant": "La", "codopant": "Hg", "share": 25}, "added_cations_1e14_per_cm2": {"Hg": 1.81, "La": 5.44}, "method": "Learned potentials made this structure. NEP89 quenched the two films, and PET-MAD relaxed them, and then, with every mass set to 25 u, melted the middle of the stack at 5000 K, held it at 3200 K for 4.5 ps, cooled it to 1400 K in 9 ps and then to 100 K, and relaxed it. r²SCAN at 500 eV (PAW, Γ point, dipole correction) then relaxed it for up to 12 steps, towards 0.12 eV/Å. Atoms tagged 0 stayed where the potentials put them, and those tagged 2 moved as one body. The undoped stacks' and crystalline oxides' values were calculated beforehand in the DFT code, with the same PAW files. A threshold shift is the vacuum step of a blank, which is the same stack with a layer of HfO₂, less this stack's.", "check_against_measurements": "This method missed its check: for six elements, differences between mean shifts were 0.32 V off, where 0.25 was allowed and predicting no change gives 0.44. That supports a large change's direction, and not its size. The other quantities are unchecked. No measured shift was compared for Hg.", "limits": "There is no silicon channel, gate metal or fixed charge, and the layer was put at the interface by hand. The potentials have no explicit long-range electrostatics. PET-MAD's energies favour large dipoles more than r²SCAN's do, so it probably exaggerates differences between layers. The slab's free faces can set its gap. The melt's height is fixed by an assumed volume for each oxide, which the added thickness mostly repeats.", "note": "This is one small glass. Its step scatters from glass to glass by 0.6 to 1.2 V, depending on the layer, so only the mean of many is a prediction. A state's shares are as the DFT code divides it among the atoms, and another division would give other shares.", "zero_of_the_shifts": "The blank only adds HfO₂ to HfO₂, which should shift nothing, yet its vacuum step lies 0.26 ± 0.05 V from that of the stack with no layer, for an unknown cause. So the zero of these shifts is unsure by about that much, and those from the blank were mostly more negative than the measured ones.", "threshold_shift_of_all_cells_V": {"mean": -0.756, "standard_error": 0.068, "cells": 102, "mean_from_the_stack_with_no_layer": -0.483}, "r2SCAN": {"vacuum_step_hafnia_less_silica_eV": -1.09, "slab_gap_eV": 3.316, "highest_filled_state_shares": {"O": 0.93, "Si": 0.0, "Hf": 0.06, "La": 0.01, "Hg": 0.0}, "lowest_empty_state_shares": {"O": 0.53, "Si": 0.03, "Hf": 0.02, "La": 0.06, "Hg": 0.36}, "threshold_shift_V": -0.0, "largest_force_left_eV_per_angstrom": 0.539, "dopants": {"Hg": {"effective_coordination_number": 2.1, "oxygen_bond_angstrom": 2.033, "share_of_its_oxygens_on_Si": 0.25, "share_of_its_oxygens_on_Hf": 0.5}, "La": {"effective_coordination_number": 4.8, "oxygen_bond_angstrom": 2.407, "share_of_its_oxygens_on_Si": 0.4, "share_of_its_oxygens_on_Hf": 0.56}}, "Si_O_Si_bridges": 44, "oxygens_on_one_Si": 8, "O_O_bonds": 0}, "structure_from_the_learned_potentials": {"cell_angstrom": [10.5, 10.5, 30.0], "elements": "O O O Si O O Si Si O O O O O O Si O O Si Si O O O Si O O Si Si Si Si O O O Si Si O O O O O O O O O Si O Si O O O O O O Si Si Si O Si O Si O Si O O Si O Si Si O O O O O O O Hf Hf O O O Hf O O O Hf O Hf Hf O O O O Hf O Hf O O Hf O Hf O Hf O O Hf O Hf O O O O O O Hf O O O O Hf Hf Hf O O O O O Hf O Hf O O O Hf Hf Hf O O Hf O Hf O O O O O O La O La Hg La Hg O O La La O O La O O O O O", "tags": "0101010001001100011110011111000000101000011100110011001110000000111100112121111221111222211111112111122221221222211122112221111212112112212211211111111111111111111", "positions_angstrom": [[1.491, 1.993, 9.071], [2.332, 4.059, 10.56], [9.067, 2.102, 5.565], [4.857, 8.882, 12.267], [9.126, 8.83, 7.723], [2.76, 6.018, 12.299], [10.117, 4.784, 8.447], [3.852, 3.66, 6.734], [1.049, 8.034, 7.789], [4.593, 8.36, 10.749], [8.272, 7.332, 5.722], [5.706, 0.946, 8.292], [7.465, 2.28, 9.869], [0.288, 10.092, 9.411], [5.2, 6.271, 7.349], [8.322, 10.027, 5.527], [3.523, 3.583, 8.294], [0.733, 0.986, 10.139], [2.644, 4.348, 12.126], [2.014, 0.15, 14.204], [8.936, 8.793, 11.95], [2.605, 4.09, 5.822], [10.39, 8.672, 8.725], [1.589, 0.57, 11.474], [8.232, 6.337, 11.415], [8.837, 3.022, 10.505], [7.764, 9.899, 11.675], [7.99, 5.154, 12.548], [1.323, 4.971, 6.196], [8.034, 4.657, 5.919], [4.728, 7.453, 6.343], [4.507, 6.543, 8.796], [7.152, 0.854, 9.043], [3.943, 8.838, 6.639], [2.295, 7.419, 10.126], [4.949, 4.838, 6.644], [9.671, 4.362, 9.965], [9.481, 3.463, 7.743], [6.614, 1.457, 5.846], [8.233, 0.871, 7.824], [0.058, 4.29, 5.457], [7.377, 10.168, 10.113], [4.049, 10.348, 12.505], [3.732, 7.816, 9.457], [1.112, 4.947, 7.824], [1.286, 8.006, 6.177], [9.909, 1.818, 10.63], [3.97, 2.035, 10.413], [4.82, 10.1, 6.212], [6.773, 6.34, 7.61], [8.09, 3.653, 11.843], [9.891, 7.618, 9.805], [9.26, 3.594, 6.126], [5.319, 1.043, 6.702], [2.869, 2.856, 9.582], [4.725, 8.03, 13.622], [2.329, 10.268, 12.708], [9.29, 6.03, 7.807], [9.034, 8.709, 6.098], [0.013, 8.662, 5.449], [8.076, 6.075, 6.726], [2.578, 8.879, 5.788], [1.52, 6.485, 5.699], [8.101, 0.973, 6.201], [6.44, 9.298, 12.369], [1.895, 7.248, 11.705], [9.461, 7.367, 11.305], [0.334, 6.899, 12.015], [3.565, 8.89, 8.218], [4.25, 2.17, 6.306], [2.166, 8.658, 12.421], [8.09, 0.784, 12.426], [6.858, 5.356, 23.845], [0.168, 7.406, 20.568], [4.146, 5.593, 23.945], [1.779, 8.519, 19.868], [3.351, 9.554, 19.098], [0.387, 1.952, 18.865], [6.875, 3.696, 20.572], [4.263, 1.69, 23.984], [8.17, 0.241, 23.987], [2.682, 5.397, 18.498], [6.001, 1.382, 17.472], [4.931, 9.215, 20.111], [3.428, 0.68, 16.626], [6.928, 7.283, 23.158], [1.364, 3.549, 22.376], [5.225, 7.306, 24.378], [10.444, 3.473, 23.964], [7.054, 9.452, 15.819], [6.314, 9.022, 18.484], [9.674, 0.848, 19.993], [8.013, 6.631, 18.793], [5.928, 6.903, 18.009], [8.348, 1.249, 21.588], [8.088, 1.539, 18.845], [9.521, 9.063, 23.78], [2.602, 6.897, 20.936], [3.934, 5.437, 20.086], [4.242, 7.155, 16.805], [6.261, 2.112, 19.488], [7.987, 8.041, 24.551], [8.273, 6.166, 22.014], [9.136, 5.093, 23.538], [5.653, 1.94, 22.551], [1.15, 3.87, 18.69], [2.677, 2.099, 22.903], [4.856, 5.38, 22.13], [9.555, 6.891, 15.916], [2.292, 5.005, 23.382], [2.941, 10.482, 24.144], [8.445, 8.996, 22.069], [6.348, 3.861, 22.396], [0.929, 10.22, 20.502], [3.334, 9.526, 21.758], [2.247, 6.037, 15.148], [10.22, 6.753, 24.024], [4.136, 8.92, 23.614], [2.24, 6.653, 17.02], [7.696, 10.367, 17.597], [4.594, 3.64, 24.459], [5.454, 0.0, 24.104], [7.981, 3.28, 23.443], [5.365, 5.166, 18.713], [1.405, 8.248, 17.893], [9.252, 6.164, 20.306], [4.386, 2.755, 19.156], [9.348, 1.785, 23.321], [5.824, 1.586, 14.32], [0.168, 0.335, 23.932], [8.68, 3.915, 16.179], [4.077, 2.509, 17.206], [6.79, 0.1, 22.478], [8.927, 5.574, 17.241], [2.142, 4.004, 20.544], [2.839, 7.333, 23.84], [1.65, 0.203, 22.411], [6.001, 0.405, 20.512], [1.256, 6.81, 22.633], [5.761, 8.754, 22.211], [0.309, 1.839, 21.787], [10.471, 5.094, 21.938], [0.798, 8.779, 22.747], [4.969, 7.239, 19.911], [9.122, 5.444, 13.629], [5.496, 2.226, 12.076], [1.51, 3.761, 13.067], [4.503, 5.66, 14.526], [7.003, 2.948, 15.457], [4.838, 10.141, 15.256], [8.755, 0.672, 14.346], [6.588, 5.402, 13.283], [0.571, 5.228, 17.153], [7.862, 7.478, 14.676], [0.404, 4.612, 14.804], [2.06, 2.863, 17.149], [4.124, 3.922, 12.655], [1.161, 0.471, 17.046], [4.757, 3.836, 15.93], [9.773, 4.642, 19.147], [6.992, 6.258, 16.369], [9.348, 9.884, 18.656], [9.336, 0.523, 16.229]]}, "structure_after_r2SCAN": {"cell_angstrom": [10.5, 10.5, 30.0], "elements": "O O O Si O O Si Si O O O O O O Si O O Si Si O O O Si O O Si Si Si Si O O O Si Si O O O O O O O O O Si O Si O O O O O O Si Si Si O Si O Si O Si O O Si O Si Si O O O O O O O Hf Hf O O O Hf O O O Hf O Hf Hf O O O O Hf O Hf O O Hf O Hf O Hf O O Hf O Hf O O O O O O Hf O O O O Hf Hf Hf O O O O O Hf O Hf O O O Hf Hf Hf O O Hf O Hf O O O O O O La O La Hg La Hg O O La La O O La O O O O O", "tags": "0101010001001100011110011111000000101000011100110011001110000000111100112121111221111222211111112111122221221222211122112221111212112112212211211111111111111111111", "positions_angstrom": [[1.491, 1.993, 9.071], [2.195, 4.035, 10.542], [9.067, 2.102, 5.565], [4.793, 8.878, 12.218], [9.126, 8.83, 7.723], [2.532, 5.976, 12.267], [10.117, 4.784, 8.447], [3.852, 3.66, 6.734], [1.049, 8.034, 7.789], [4.526, 8.309, 10.73], [8.272, 7.332, 5.722], [5.706, 0.946, 8.292], [7.475, 2.292, 9.844], [0.292, 10.098, 9.377], [5.2, 6.271, 7.349], [8.322, 10.027, 5.527], [3.523, 3.583, 8.294], [0.707, 0.994, 10.108], [2.221, 4.308, 12.144], [1.982, 0.043, 14.134], [8.787, 8.726, 11.938], [2.605, 4.09, 5.822], [10.39, 8.672, 8.725], [1.538, 0.593, 11.448], [8.0, 6.32, 11.081], [8.843, 3.027, 10.496], [7.694, 9.909, 11.639], [7.559, 5.218, 12.241], [1.323, 4.971, 6.196], [8.034, 4.657, 5.919], [4.728, 7.453, 6.343], [4.507, 6.543, 8.796], [7.152, 0.854, 9.043], [3.943, 8.838, 6.639], [2.222, 7.361, 10.081], [4.949, 4.838, 6.644], [9.695, 4.362, 9.957], [9.481, 3.463, 7.743], [6.614, 1.457, 5.846], [8.233, 0.871, 7.824], [0.058, 4.29, 5.457], [7.366, 10.136, 10.066], [3.912, 10.257, 12.431], [3.673, 7.784, 9.443], [1.112, 4.947, 7.824], [1.286, 8.006, 6.177], [9.887, 1.807, 10.603], [3.95, 2.102, 10.416], [4.82, 10.1, 6.212], [6.773, 6.34, 7.61], [8.141, 3.694, 11.824], [9.893, 7.647, 9.821], [9.26, 3.594, 6.126], [5.319, 1.043, 6.702], [2.832, 2.877, 9.581], [4.699, 7.991, 13.555], [2.226, 10.199, 12.62], [9.29, 6.03, 7.807], [9.034, 8.709, 6.098], [0.013, 8.662, 5.449], [8.076, 6.075, 6.726], [2.578, 8.879, 5.788], [1.52, 6.485, 5.699], [8.101, 0.973, 6.201], [6.357, 9.325, 12.321], [1.689, 7.196, 11.631], [9.272, 7.31, 11.244], [0.125, 6.775, 11.991], [3.565, 8.89, 8.218], [4.25, 2.17, 6.306], [1.913, 8.621, 12.316], [8.041, 0.785, 12.376], [6.237, 5.735, 23.688], [-0.492, 7.79, 20.387], [3.525, 5.972, 23.788], [1.139, 8.851, 19.724], [2.678, 10.01, 18.94], [-0.172, 2.339, 18.774], [6.351, 4.102, 20.452], [3.641, 2.069, 23.828], [7.549, 0.62, 23.83], [2.074, 5.838, 18.362], [5.508, 1.679, 17.397], [4.285, 9.61, 19.914], [2.967, 1.025, 16.512], [6.306, 7.662, 23.002], [0.743, 3.928, 22.219], [4.603, 7.685, 24.221], [9.822, 3.852, 23.807], [6.64, 9.76, 15.738], [5.669, 9.372, 18.304], [9.071, 1.238, 19.889], [7.412, 6.96, 18.608], [5.369, 7.244, 17.852], [7.704, 1.662, 21.427], [7.597, 1.963, 18.669], [8.899, 9.442, 23.623], [1.956, 7.272, 20.81], [3.317, 5.83, 19.947], [3.684, 7.498, 16.647], [5.795, 2.46, 19.415], [7.365, 8.42, 24.395], [7.652, 6.545, 21.857], [8.515, 5.472, 23.382], [5.032, 2.318, 22.395], [0.612, 4.236, 18.517], [2.055, 2.478, 22.746], [4.235, 5.759, 21.973], [9.067, 7.218, 15.758], [1.671, 5.384, 23.225], [2.32, 10.861, 23.987], [7.824, 9.375, 21.913], [5.727, 4.24, 22.24], [0.338, 10.595, 20.327], [2.716, 9.906, 21.596], [1.806, 6.318, 14.965], [9.598, 7.132, 23.868], [3.514, 9.298, 23.457], [1.686, 7.009, 16.822], [7.16, 10.695, 17.517], [3.972, 4.019, 24.302], [4.833, 0.379, 23.948], [7.36, 3.659, 23.286], [4.755, 5.541, 18.594], [0.845, 8.595, 17.736], [8.628, 6.508, 20.144], [3.931, 3.078, 19.086], [8.726, 2.164, 23.165], [5.551, 1.729, 14.244], [-0.453, 0.714, 23.775], [8.224, 4.246, 15.996], [3.654, 2.811, 17.136], [6.169, 0.479, 22.322], [8.392, 5.908, 17.062], [1.564, 4.383, 20.394], [2.218, 7.712, 23.683], [1.028, 0.582, 22.254], [5.437, 0.735, 20.354], [0.634, 7.189, 22.476], [5.139, 9.133, 22.054], [-0.315, 2.214, 21.638], [9.848, 5.461, 21.766], [0.176, 9.158, 22.591], [4.288, 7.642, 19.717], [8.336, 5.838, 13.499], [5.36, 2.648, 12.112], [0.868, 3.937, 12.887], [4.074, 5.774, 14.437], [6.701, 3.085, 15.31], [4.33, 10.391, 15.188], [8.541, 0.781, 14.331], [5.996, 4.997, 12.551], [0.064, 5.504, 16.898], [7.344, 7.888, 14.531], [-0.165, 5.129, 14.51], [1.65, 3.175, 17.147], [3.532, 3.77, 12.901], [0.788, 0.768, 17.21], [4.408, 4.066, 15.85], [9.233, 5.053, 18.938], [6.435, 6.564, 16.184], [8.666, 10.179, 18.71], [8.962, 0.774, 16.255]]}, "run_times": ["melt and quench of 2 cells with the learned potential PET-MAD, 64 runs (163 atoms): 2,840 to 6,545 s each on 4 vCPUs (AMD EPYC, Intel Xeon).", "r²SCAN relaxation, 112 runs (163 atoms): 130 to 1,193 s each on 16 vCPUs (AMD EPYC, Intel Xeon).", "HSE06 single point, 4 runs (163 atoms): 837 to 1,008 s each on 16 vCPUs (Intel Xeon)."]}